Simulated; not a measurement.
{"series": "Permittivity and gap: Ruddlesden–Popper Ba₂MO₄, as a (001) film at +2% biaxial strain", "what_changes": "M", "about": "These values are gathered from the members' own records, and the series may have further members that aren't given here. A pair of members is compared in the methods that have both. The methods disagree on it if two put it in opposite orders, each by more than any stated margin, and it's otherwise too close to tell if one is within that margin. Signs are counted likewise. A percentage is null where the mean size is within the margin. Agreement between methods doesn't show that they're right.", "quantities": [{"quantity": "1000 over the static permittivity normal to the film", "methods_and_checks": [{"for": ["Hf", "Zr"], "about": "DFT in VASP at 0 K, in small ordered cells, from structures that the learned potential PET-MAD proposed. Each functional has its own relaxations. A ferroelectric cell's permittivity is that of one frozen domain. So a dopant or strain that makes it more polar can lower it here, and yet raise it at room temperature, by bringing the Curie point nearer. No such permittivity has a check against measurements. Of the checks against measurements that bear on such cells, r²SCAN+rVV10 passed 2 and missed 1, as the members' records say."}, {"for": ["Ti"], "about": "DFT in VASP at 0 K, in small ordered cells, from structures that the learned potential PET-MAD proposed. Each functional has its own relaxations. A ferroelectric cell's permittivity is that of one frozen domain. So a dopant or strain that makes it more polar can lower it here, and yet raise it at room temperature, by bringing the Curie point nearer. No such permittivity has a check against measurements. Of the checks against measurements that bear on such cells, r²SCAN+rVV10 passed 2 and missed 3, as the members' records say."}], "members": [{"member": "Hf", "note": "Its own record lists a doubt.", "r²SCAN+rVV10": 59.4, "PBEsol": 55.9, "LDA": 58.8}, {"member": "Ti", "r²SCAN+rVV10": 55.0, "PBEsol": 52.0, "LDA": 54.7}, {"member": "Zr", "r²SCAN+rVV10": 55.1, "PBEsol": 53.1, "LDA": 56.6}], "agreement": {"margin": 0.6, "all methods": {"on_each_member's_sign": {"agree": 3, "disagree": 0}, "on_each_pair's_order": {"agree": 2, "disagree": 0, "too_close_to_tell": 1}}, "PBEsol against r²SCAN+rVV10": {"on_each_member's_sign": {"agree": 3, "disagree": 0}, "on_each_pair's_order": {"agree": 2, "disagree": 0, "too_close_to_tell": 1}, "mean_difference": -2.83, "mean_absolute_difference_as_percent_of_the_mean_size": 5.0, "mean_absolute_difference_in_changes_between_members_as_percent_of_their_mean_size": 34.1}, "LDA against r²SCAN+rVV10": {"on_each_member's_sign": {"agree": 3, "disagree": 0}, "on_each_pair's_order": {"agree": 2, "disagree": 0, "too_close_to_tell": 1}, "mean_difference": 0.2, "mean_absolute_difference_as_percent_of_the_mean_size": 1.4, "mean_absolute_difference_in_changes_between_members_as_percent_of_their_mean_size": 47.7}}}, {"quantity": "1000 over the mean static permittivity", "methods_and_checks": [{"for": ["Hf", "Zr"], "about": "DFT in VASP at 0 K, in small ordered cells, from structures that the learned potential PET-MAD proposed. Each functional has its own relaxations. A ferroelectric cell's permittivity is that of one frozen domain. So a dopant or strain that makes it more polar can lower it here, and yet raise it at room temperature, by bringing the Curie point nearer. No such permittivity has a check against measurements. Of the checks against measurements that bear on such cells, r²SCAN+rVV10 passed 2 and missed 1, as the members' records say."}, {"for": ["Ti"], "about": "DFT in VASP at 0 K, in small ordered cells, from structures that the learned potential PET-MAD proposed. Each functional has its own relaxations. A ferroelectric cell's permittivity is that of one frozen domain. So a dopant or strain that makes it more polar can lower it here, and yet raise it at room temperature, by bringing the Curie point nearer. No such permittivity has a check against measurements. Of the checks against measurements that bear on such cells, r²SCAN+rVV10 passed 2 and missed 3, as the members' records say."}], "members": [{"member": "Hf", "note": "Its own record lists a doubt.", "r²SCAN+rVV10": 25.1, "PBEsol": 22.7, "LDA": 24.0}, {"member": "Ti", "r²SCAN+rVV10": 32.9, "PBEsol": 29.2, "LDA": 23.9}, {"member": "Zr", "r²SCAN+rVV10": 19.9, "PBEsol": 22.3, "LDA": 25.2}], "agreement": {"margin": 0.4, "all methods": {"on_each_member's_sign": {"agree": 3, "disagree": 0}, "on_each_pair's_order": {"agree": 0, "disagree": 2, "too_close_to_tell": 1}}, "PBEsol against r²SCAN+rVV10": {"on_each_member's_sign": {"agree": 3, "disagree": 0}, "on_each_pair's_order": {"agree": 2, "disagree": 0, "too_close_to_tell": 1}, "mean_difference": -1.23, "mean_absolute_difference_as_percent_of_the_mean_size": 10.9, "mean_absolute_difference_in_changes_between_members_as_percent_of_their_mean_size": 46.9}, "LDA against r²SCAN+rVV10": {"on_each_member's_sign": {"agree": 3, "disagree": 0}, "on_each_pair's_order": {"agree": 0, "disagree": 2, "too_close_to_tell": 1}, "mean_difference": -1.6, "mean_absolute_difference_as_percent_of_the_mean_size": 19.8, "mean_absolute_difference_in_changes_between_members_as_percent_of_their_mean_size": 110.0}}}, {"quantity": "the permittivity between fields of ±1 MV/cm normal to the film", "methods_and_checks": [{"for": ["Hf", "Zr"], "about": "DFT in VASP at 0 K, in small ordered cells, from structures that the learned potential PET-MAD proposed. Each functional has its own relaxations. For such cells it has no check against measurements."}, {"for": ["Ti"], "about": "DFT in VASP at 0 K, in small ordered cells, from structures that the learned potential PET-MAD proposed. Each functional has its own relaxations. Of the checks against measurements that bear on such cells, r²SCAN+rVV10 passed none and missed 1, as the members' records say."}], "members": [{"member": "Hf", "note": "Its own record lists a doubt.", "r²SCAN+rVV10": 16.9, "PBEsol": 17.9, "LDA": 17.0}, {"member": "Ti", "r²SCAN+rVV10": 18.2, "PBEsol": 19.3, "LDA": 18.3}, {"member": "Zr", "r²SCAN+rVV10": 18.3, "PBEsol": 18.8, "LDA": 17.7}], "agreement": {"margin": 0.5, "all methods": {"on_each_member's_sign": {"agree": 3, "disagree": 0}, "on_each_pair's_order": {"agree": 2, "disagree": 0, "too_close_to_tell": 1}}, "PBEsol against r²SCAN+rVV10": {"on_each_member's_sign": {"agree": 3, "disagree": 0}, "on_each_pair's_order": {"agree": 2, "disagree": 0, "too_close_to_tell": 1}, "mean_difference": 0.867, "mean_absolute_difference_as_percent_of_the_mean_size": 4.9, "mean_absolute_difference_in_changes_between_members_as_percent_of_their_mean_size": 42.9}, "LDA against r²SCAN+rVV10": {"on_each_member's_sign": {"agree": 3, "disagree": 0}, "on_each_pair's_order": {"agree": 2, "disagree": 0, "too_close_to_tell": 1}, "mean_difference": -0.133, "mean_absolute_difference_as_percent_of_the_mean_size": 1.5, "mean_absolute_difference_in_changes_between_members_as_percent_of_their_mean_size": 50.0}}}, {"quantity": "the gap, in eV", "methods_and_checks": ["DFT in VASP at 0 K, in small ordered cells, from structures that the learned potential PET-MAD proposed. Each functional has its own relaxations, but for the hybrids and any G₀W₀, which are on the r²SCAN+rVV10 structures. Of the checks against measurements that bear on such cells, HSE06 passed 1 and missed none, as the members' records say."], "members": [{"member": "Hf", "note": "Its own record lists a doubt.", "r²SCAN+rVV10": 3.84, "PBEsol": 3.26, "LDA": 3.18, "HSE06": 4.91, "dielectric-dependent hybrid": 5.44}, {"member": "Ti", "r²SCAN+rVV10": 2.76, "PBEsol": 2.31, "LDA": 2.09, "HSE06": 3.91, "dielectric-dependent hybrid": 4.2}, {"member": "Zr", "r²SCAN+rVV10": 3.46, "PBEsol": 2.92, "LDA": 2.89, "HSE06": 4.5, "dielectric-dependent hybrid": 4.98}], "agreement": {"margin": 0.02, "all methods": {"on_each_member's_sign": {"agree": 3, "disagree": 0}, "on_each_pair's_order": {"agree": 3, "disagree": 0}}, "PBEsol against r²SCAN+rVV10": {"on_each_member's_sign": {"agree": 3, "disagree": 0}, "on_each_pair's_order": {"agree": 3, "disagree": 0}, "mean_difference": -0.523, "mean_absolute_difference_as_percent_of_the_mean_size": 15.6, "mean_absolute_difference_in_changes_between_members_as_percent_of_their_mean_size": 12.0}, "LDA against r²SCAN+rVV10": {"on_each_member's_sign": {"agree": 3, "disagree": 0}, "on_each_pair's_order": {"agree": 3, "disagree": 0}, "mean_difference": -0.633, "mean_absolute_difference_as_percent_of_the_mean_size": 18.9, "mean_absolute_difference_in_changes_between_members_as_percent_of_their_mean_size": 9.3}, "HSE06 against r²SCAN+rVV10": {"on_each_member's_sign": {"agree": 3, "disagree": 0}, "on_each_pair's_order": {"agree": 3, "disagree": 0}, "mean_difference": 1.09, "mean_absolute_difference_as_percent_of_the_mean_size": 32.4, "mean_absolute_difference_in_changes_between_members_as_percent_of_their_mean_size": 10.2}, "dielectric-dependent hybrid against r²SCAN+rVV10": {"on_each_member's_sign": {"agree": 3, "disagree": 0}, "on_each_pair's_order": {"agree": 3, "disagree": 0}, "mean_difference": 1.52, "mean_absolute_difference_as_percent_of_the_mean_size": 45.3, "mean_absolute_difference_in_changes_between_members_as_percent_of_their_mean_size": 14.8}}}]}